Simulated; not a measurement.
{"material": "amorphous Si₇₁P₁₅Mg₁₄ oxide", "nominal_atomic_percent": {"Mg": 4.77, "O": 65.93, "P": 5.11, "Si": 24.19}, "how_its_cells_were_made": "The learned potential PET-MAD-S 1.6 cooled 6 melts of about 100 atoms (starting temperature 4200 to 4300 K) at 92 to 95 K/ps, with its pressure corrected to DFT's, to 45% of their starting temperature, and then to 300 K in a few ps. VASP, in r²SCAN+rVV10 without spin, then relaxed each glass's atoms and volume at 0 K. Springs kept the hot anions from pairing. So fast a quench leaves more disorder than a real glass has, and the composition may really crystallise or unmix.", "cell": "Number 1 of 6. One cell's values scatter about the glass's.", "atoms_in_the_cell": {"Mg": 5, "O": 68, "P": 6, "Si": 24}, "structure": {"method": "A learned potential's quench, last relaxed in r²SCAN+rVV10 by our DFT code.", "cubic_cell_side_angstrom": 11.268, "positions_angstrom": {"Mg": [[5.57, 1.67, 4.71], [5.81, 2.68, 11.21], [4.0, 7.44, 7.32], [4.01, 4.5, 6.35], [4.78, 9.52, 3.73]], "O": [[9.2, 2.06, 9.26], [6.17, 3.88, 1.47], [0.11, 8.02, 1.3], [6.36, 3.73, 9.5], [0.18, 2.96, 2.48], [3.5, 6.22, 5.69], [8.61, 3.83, 2.8], [2.95, 0.97, 8.21], [9.74, 1.07, 2.68], [9.56, 10.12, 9.02], [2.62, 3.33, 8.94], [5.84, 0.98, 1.02], [1.71, 4.77, 1.63], [2.02, 10.95, 5.98], [4.72, 2.66, 7.76], [6.47, 0.18, 5.71], [6.68, 6.9, 6.09], [10.56, 1.93, 0.25], [7.37, 0.31, 8.72], [9.64, 2.84, 4.91], [3.44, 4.92, 10.85], [7.42, 2.53, 7.32], [1.89, 7.32, 3.78], [2.07, 9.67, 0.66], [3.71, 8.76, 5.43], [4.15, 5.38, 2.06], [5.73, 5.33, 4.2], [8.59, 0.2, 11.04], [8.08, 2.7, 0.35], [9.73, 9.87, 2.36], [10.72, 9.42, 6.81], [2.0, 1.33, 3.99], [1.91, 3.91, 4.23], [5.3, 8.04, 8.91], [2.28, 10.21, 3.26], [11.22, 10.87, 4.36], [8.65, 10.77, 4.64], [3.88, 5.47, 8.16], [0.47, 0.25, 8.01], [6.83, 7.08, 10.74], [1.61, 2.23, 6.37], [2.57, 7.09, 0.74], [4.95, 9.91, 1.75], [2.25, 7.88, 8.06], [4.94, 0.42, 3.37], [7.7, 7.62, 8.46], [9.36, 0.58, 7.07], [1.51, 5.77, 9.33], [6.51, 6.75, 2.06], [8.19, 4.9, 5.05], [6.64, 9.35, 4.24], [10.37, 7.77, 3.61], [0.82, 0.46, 1.67], [8.31, 5.29, 0.72], [4.45, 7.47, 3.44], [7.64, 9.42, 6.52], [0.98, 8.08, 10.19], [3.95, 2.78, 5.26], [6.03, 4.52, 6.71], [7.16, 9.39, 10.11], [7.08, 2.76, 4.44], [0.02, 5.44, 3.54], [4.3, 1.86, 10.15], [8.77, 7.77, 1.27], [0.37, 7.06, 5.75], [3.41, 0.58, 1.4], [11.08, 7.22, 8.27], [9.21, 7.29, 6.45]], "P": [[1.22, 7.25, 8.92], [7.27, 10.29, 5.21], [8.43, 3.43, 4.33], [3.69, 2.18, 8.85], [4.91, 0.15, 1.84], [6.64, 8.03, 9.54]], "Si": [[7.74, 3.92, 1.42], [2.4, 2.56, 4.94], [6.71, 5.38, 5.47], [8.17, 10.61, 9.75], [9.11, 1.74, 10.86], [2.96, 5.54, 1.01], [1.46, 8.21, 0.48], [7.76, 7.83, 6.83], [5.27, 6.17, 2.88], [1.71, 0.79, 7.13], [1.55, 11.1, 4.42], [7.62, 6.72, 0.89], [3.3, 7.42, 4.65], [9.82, 10.98, 3.54], [10.02, 8.32, 2.13], [8.34, 1.42, 8.02], [6.24, 3.43, 7.98], [10.68, 7.81, 6.78], [10.98, 1.62, 1.78], [2.17, 10.87, 1.73], [0.95, 4.26, 2.97], [10.35, 10.72, 7.71], [0.36, 6.89, 4.14], [2.95, 4.93, 9.32]]}}, "density": {"method": "The volume that VASP's r²SCAN+rVV10 gave after the learned potential's quench.", "known_error": "It was 4% from the measured density (root mean square) in 45 oxide glasses and dense films.", "g_per_cm3": 2.4}, "thermal_conductivity": {"method": "Calculated by the harmonic theory of Allen and Feldman, in r²SCAN+rVV10 without spin, by our plane-wave PAW DFT code. That relaxed the cell's atoms again at its volume, to 0.003 eV/Å, and found its force constants by perturbation theory, at 500 eV and Γ. They were interpolated to 4×4×4 wavevectors, with the long-ranged forces of the Born charges. A mode's diffusivity sums its couplings to the others by the heat flux, and we gave that sum's delta function a Gaussian's standard deviation of 1.4 meV, which is four spacings of the lower half of the modes. The modes have Bose–Einstein statistics, and the structure is frozen at every temperature. Anharmonicity, the long free paths of sound waves, any electrons' heat and a film's interfaces are left out.", "known_error": "It usually reads low, and it failed its check on films. For about 55 bulk oxide glasses at room temperature, it gave a median 0.8 of the measured value, and 0.65 to 1.1 for eight in ten. About a quarter of those were measured as diffusivities, which we multiplied by our own heat capacities. For 19 oxide and nitride films the median was 0.8 too, but that range was 0.5 to 1.6, and it predicted the changes between one laboratory's films no better than assuming none. In–Zn and In–Ga–Zn oxides read 0.45 to 0.75, and no oxide of Hf or Zr could be checked. Other temperatures are nearly unchecked, and the cold values can be much lower still, as Si₃N₄'s was at 100 K.", "at_300_k_w_per_m_k": 0.905, "along_x_y_and_z_at_300_k_w_per_m_k": [0.802, 0.932, 0.98], "by_temperature_w_per_m_k": {"100 K": 0.458, "150 K": 0.634, "200 K": 0.755, "250 K": 0.841, "300 K": 0.905, "400 K": 0.992, "500 K": 1.05, "600 K": 1.08}}, "dielectric_response": {"method": "Perturbation theory in r²SCAN+rVV10 by our DFT code, on a shifted 2×2×2 mesh, with the ions' part from the harmonic modes at Γ. One soft mode can dominate that part in a cell.", "known_error": "These weren't themselves checked against measurements. In 356 oxide cells both constants were a median 2% above those of a method in VASP, whose static constant erred by about 25% against measured oxides. That one was 1.6 to 1.8 times too high for five of nine films with much La or Zr, and only 0.4 to 0.6 of the four highest measured constants, those of Nb₂O₅, SrTa₂O₆, LaLuO₃ and a bismuth borate.", "electronic_dielectric_constant": 2.26, "static_dielectric_constant": 4.52, "mean_born_charges_e": {"Mg": 2.05, "O": -1.59, "P": 3.39, "Si": 3.23}}, "run_times": ["r²SCAN+rVV10 relaxation, perturbation theory with a field and Allen–Feldman sums in our DFT code (103 atoms): 523 s on 16 vCPUs (AMD EPYC)."]}